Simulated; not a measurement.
{"formula": "Sc2MnFe2", "space_group": "Pmmn", "property": "orbital make-up of the electronic states", "method": {"name": "r²SCAN, with Löwdin's projections of the states", "program": "our DFT code", "known_error": "In our tests on 61 crystals, our DFT code and VASP agreed within 0.05 eV on a centre and 1 point on a share nine times in ten, but another choice of orbitals often changes a share by 10 to 60% of itself, and typically moves a centre by 0.1 eV, or by 0.3 for an early metal's d and 0.7 for a metal's p."}, "notes": ["Our DFT code projects the states on free atoms' orbitals, made orthogonal by Löwdin's method, and our own script averages over energy, so counts and shares are approximate.", "A shell's centre is the mean energy of the middle 80% of its filled states, over all its element's atoms, and its marks are the means around their 10% and 90% points. Its count includes its share of the bonds, so a formally empty shell has one too.", "Energies are from the Fermi level, and states are counted down to −12 eV, or −17 for Sc 3d. A shell may have gaps between its marks, so its centre is a mean and needn't be a level. Weight in a distant band can pull a mark far out, and the centre too.", "Densities of states are of both spins, and are converged to about 5%, except beside narrow peaks and in dips. Those at the Fermi level are averaged over about 0.1 eV, so beside a steep edge they take in its tail.", "The rest of the states lies in shells that aren't named, such as most elements' outer s, or in no orbital, as between the atoms. Most metals' empty p shells aren't projected on, so their neighbours' counts and shares take in part of that weight.", "The d shell of Sc is wide enough to take in part of the neighbours' states, so its weight in the filled states and at the Fermi level can be too high.", "The remaining notes are on the crystal's structure and ground state.", "r²SCAN puts the magnetic metals Cr, Fe and Co too low in energy beside many of their compounds, so one that has been made can seem unstable, most of all where that element is among its competing phases.", "A non-collinear magnetic order, of which none was calculated, may be lower.", "r²SCAN can give a metal moments that are too large, or that the real one lacks, and can choose the wrong order."], "caution": "The crystal's structure or ground state is in some doubt; see the notes after the results.", "structure": {"origin_choice": 2, "cell": {"a": 5.094, "b": 8.028, "c": 4.105}, "sites": [["Sc", "4e", 0.25, 0.5507, 0.2241], ["Mn", "2a", 0.25, 0.25, 0.7775], ["Fe", "4f", 0.5123, 0.25, 0.2732]], "relaxed_in": "r²SCAN", "starting_structure": "a guess, made by putting other elements into a known structure and scaling its cell"}, "values": {"filled_shells": {"Sc 3d": {"electrons_per_atom": 1.9, "centre_eV": -1.67, "lower_mark_eV": -3.6, "upper_mark_eV": -0.3}, "Mn 3d": {"electrons_per_atom": 5.7, "centre_eV": -2.72, "lower_mark_eV": -3.8, "upper_mark_eV": -0.8}, "Fe 3d": {"electrons_per_atom": 6.8, "centre_eV": -2.24, "lower_mark_eV": -3.7, "upper_mark_eV": -0.6}}, "states_at_the_fermi_level_per_eV_per_atom": 0.72, "mean_states_per_eV_per_atom_in_ranges_from_the_fermi_level": {"−1.5 to 0 eV": 1.09, "−0.3 to 0 eV": 0.99, "0 to 0.3 eV": 0.59, "0 to 1.5 eV": 1.07}, "shares_at_the_fermi_level_percent": {"Fe 3d": 45, "Sc 3d": 25, "Mn 3d": 12, "the rest": 19}, "states_at_the_fermi_level_per_eV_per_atom_of_its_element": {"Sc 3d": 0.45, "Mn 3d": 0.43, "Fe 3d": 0.8}}, "ground_state": {"method": "r²SCAN", "program": "our DFT code", "energy_above_hull_meV_per_atom": 162, "magnetic_order": "antiferromagnetic"}, "notes_on_the_results": {"notes": ["Within 1.5 eV of the Fermi level the density of states, per eV and atom and averaged over about 0.1 eV, is highest (1.74) at +1.10 eV. Within 1.5 eV of the Fermi level it is lowest (0.34) at +0.30 eV.", "The remaining notes are on the crystal's structure and ground state.", "The crystal's relaxation began in space group Immm with 5 atoms in the primitive cell, and didn't keep that symmetry.", "Against the structure on which the magnetic orders were first compared, the lowest one's relaxation strains the crystal by up to 3.4% and shifts atoms by up to 0.12 Å."]}, "run_times": {"this_property": ["Our DFT code, r²SCAN single point with density of states (20 atoms, 175 k-points, 832-point k-mesh for the density of states, spin-polarised): 86 s on 16 vCPUs (AMD EPYC)."]}}